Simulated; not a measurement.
{"formula": "CaRh2Ga9", "space_group": "P6/mmm", "property": "plasma frequency and Fermi velocity", "method": {"name": "r²SCAN", "program": "The DFT code and BoltzTraP2 26.3.1", "known_error": "In our tests on 28 metals, its plasma frequencies missed the measured ones by 13% in the median and were mostly too high, most of all in the magnets Fe and FeSn, at 1.7 and 2.6 times the measured."}, "notes": ["BoltzTraP2 interpolated the bands from 90 irreducible k-points. The sums over the Fermi surface are at 300 K, without spin–orbit coupling. The plasma frequency is Drude's, unscreened. All electrons are taken to have one mean free path λ, which isn't calculated. Correlations that make electrons heavier are left out."], "values": {"plasma_frequency_eV": 3.47, "rms_fermi_velocity_1e5_m_per_s": 5.93, "resistivity_times_mean_free_path_1e-16_ohm_m2": 28.0, "lowest_plasma_frequency_eV": 3.3, "highest_plasma_frequency_eV": 3.8, "resistivity_times_mean_free_path_along_best_axis_1e-16_ohm_m2": 23.7, "resistivity_times_mean_free_path_along_worst_axis_1e-16_ohm_m2": 30.8}, "structure": {"cell": {"a": 8.097, "c": 3.806}, "sites": [["Ca", "1a", 0, 0, 0], ["Rh", "2c", "1/3", "2/3", 0], ["Ga", "3f", 0.5, 0, 0], ["Ga", "6m", 0.2001, 0.4002, 0.5]], "relaxed_in": "r²SCAN", "starting_structure": "a calculated one from the Alexandria database"}, "ground_state": {"method": "r²SCAN", "program": "dft", "energy_above_hull_meV_per_atom": 55, "magnetic_order": "none"}, "notes_on_the_results": {"notes": ["The plasma frequency is 3.30 eV in the ab plane and 3.80 along c, with a root mean square of 3.47. On their own k-mesh, these sums have 0.24 states per eV and atom at the Fermi level.", "The resistivity times λ is 30.8 × 10⁻¹⁶ Ω m² in the ab plane and 23.7 along c, with a harmonic mean of 28.0."]}, "run_times": {"this_property": ["r²SCAN single point with band energies (12 atoms, 250 k-points, bands at 49 k-points): 15 s on 4 vCPUs (AMD EPYC).", "r²SCAN single point with band energies, 2 runs (12 atoms, 250 k-points): 9 s (bands at 90 k-points) and 19 s (bands at 320 k-points) on 16 vCPUs (AMD EPYC).", "BoltzTraP2, band interpolation and Boltzmann transport, 2 runs (12 atoms, 6 bands): 6 s (49 irreducible k-points) and 11 s (90 irreducible k-points) on 4 vCPUs (AMD EPYC).", "Together these used 9.6 vCPU-minutes."]}}